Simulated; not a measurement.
{"formula": "Nd2NCl2F", "space_group": "Ibam", "property": "relaxed structure and formation energy", "method": {"name": "r²SCAN", "program": "our DFT code", "known_error": "On compounds of trivalent lanthanides with 4f in the core in our tests, it missed measured volumes by 1.5% and five formation enthalpies by 0.1 eV per atom on average. Its competing phases and elements may have used any of our builds. Put on one zero, their energies agreed within 0.13 meV per atom in nine of ten, but about one magnetic run in fifty ended in another state."}, "notes": ["A learned potential took the relaxation's first steps, and DFT finished it. No distortion of lower symmetry was looked for, except any that an order of spins or orbitals brings, so the crystal may be unstable against one.", "The hull is built from a list of measured and predicted phases of these elements, in the same method. Most of those were relaxed by a learned potential and then loosely by DFT, which in a few left the potential's cell as it was.", "Our list of phases has no other structure of this formula, so none was compared.", "Nd is calculated as trivalent, with its 4f electrons held in the core, so their moment and levels are left out. Its PAW file is pslibrary's, regenerated with an added f projector that was set by agreement with VASP.", "Holding 4f in the core leaves false steps in formation energy from one lanthanide to the next. The energy above the hull mostly cancels these steps. A frozen 4f shell overstates the lanthanides' contraction. In our r²SCAN tests against measured cells, insulators' volumes were typically 2% too large with Pr or Nd and 1 to 2% too small with Dy to Tm, against 0.5% too large with Y, La or Lu.", "The gap in r²SCAN is usually too narrow, but the 4f levels that are left out, above all Pr's and Tb's, can really lie inside a wide gap, and make the real one narrower still."], "values": {"formation_energy_eV_per_atom": -2.824, "energy_above_hull_meV_per_atom": 0, "band_gap_eV": 2.94, "gap_is_direct": false, "least_direct_gap_eV": 3.05, "density_g_per_cm3": 5.62, "volume_Å3_per_atom": 19.34, "magnetic_order_without_4f_moments": "none", "dimensions_of_bonding": 3, "is_polar": false, "nearest_neighbours_Å": {"Nd–N": 2.29, "Nd–F": 2.53, "Nd–Cl": 3.04}, "neighbours": {"Nd": "2 N at 2.29 Å (80° apart), 2 F at 2.53 Å and 5 Cl at 3.04 to 3.23 Å [1 more Cl at 3.75 Å]", "N": "4 Nd at 2.29 Å", "Cl": "5 Nd at 3.04 to 3.23 Å", "F": "4 Nd at 2.53 Å"}, "shortest_distances_of_other_pairs_Å": {"Nd–Nd": 3.52}, "lowest_mixture_of_other_formulas": [{"formula": "Nd2NCl3", "space_group": "Pbcn", "share_of_atoms": 0.667, "formation_energy_eV_per_atom": -2.43, "structure_is_from": "the Materials Project"}, {"formula": "Nd2NF3", "space_group": "C2/m", "share_of_atoms": 0.333, "formation_energy_eV_per_atom": -3.53, "structure_is_by_analogy": true}], "energy_above_that_mixture_meV_per_atom": -27}, "structure": {"cell": {"a": 5.822, "b": 13.546, "c": 5.885}, "sites": [["Nd", "8j", 0.2171, 0.0904, 0], ["N", "4a", 0, 0, 0.25], ["Cl", "8j", 0.2233, 0.3146, 0], ["F", "4b", 0.5, 0, 0.25]], "relaxed_in": "r²SCAN", "before_relaxation": {"source": "a calculated one, made by putting other elements into a structure from the Materials Project or the Crystallography Open Database and relaxing it with the learned potential PET-OMat", "space_group": "Ibam", "cell": {"a": 5.876, "b": 13.556, "c": 5.907}, "sites": [["Nd", "8j", 0.2157, 0.0901, 0], ["N", "4a", 0, 0, 0.25], ["Cl", "8j", 0.2261, 0.3141, 0], ["F", "4b", 0.5, 0, 0.25]]}}, "notes_on_the_results": {"notes": ["Through its 2 N, 5 Cl and 2 F, Nd shares faces with 4 Nd, edges with 8 Nd, and corners with 4 Nd.", "The formation energy is relative to double hcp Nd, N₂ molecules, Cl₂ molecules and F₂ molecules.", "No moments survive from a start with parallel spins.", "The band gap is indirect, from the zone-boundary point k = (0.5, 0.5, 0) to Γ. The least direct gap lies at Γ. Here k is in the reciprocal axes of the conventional cell."]}, "run_times": {"relaxation_and_ground_state": ["The learned potential PET-OMat, first guess at the structure, which DFT may not use (12 atoms): 8 s on 4 vCPUs (AMD EPYC).", "Our DFT code, r²SCAN single point, 2 runs (12 atoms): 16 s (200 k-points) and 24 s (36 k-points, spin-polarised) on 4 vCPUs (Intel Xeon).", "Our DFT code, r²SCAN relaxation (12 atoms, 36 k-points, 6 steps): 12 s on 4 vCPUs (Intel Xeon).", "Our DFT code, r²SCAN single point with band energies, 2 runs (12 atoms, 36 k-points): 12 s (bands at 24 k-points) and 21 s (bands at 79 k-points) on 4 vCPUs (Intel Xeon).", "Together these used 6.2 vCPU-minutes."]}}